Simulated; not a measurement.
{"formula": "Ag4MnSb2S6", "space_group": "P2_1/c", "property": "band gap", "method": {"name": "HSE06, without phonons or spin–orbit coupling, but for the values that name the coupling", "program": "dft", "known_error": "In our tests on eight chalcogenides of divalent manganese, HSE06 missed the measured gap by 0.3 eV on average, and was about 1 eV too narrow in the one oxide."}, "notes": ["HSE06's band edges were sought on its k-mesh, at points where the ground state's bands lie at or near their edges, and where its own levels pointed to a narrower gap. So a place that symmetry doesn't fix is usually taken from those bands, and is only rough.", "That is with the moments along c, and is only an estimate, since a magnet's band edges may be other states in the two methods.", "Coordinates of k are in the reciprocal axes of the conventional cell.", "The remaining notes are on the crystal's structure and ground state.", "r²SCAN can choose the wrong magnetic order, or give one to a crystal that really has none."], "structure": {"cell": {"a": 6.667, "b": 8.03, "c": 12.294, "beta": 120.91}, "sites": [["Ag", "4e", 0.2491, 0.2009, 0.3198], ["Ag", "4e", 0.2595, 0.5336, 0.022], ["Mn", "2a", 0, 0, 0], ["Sb", "4e", 0.3436, 0.6548, 0.3116], ["S", "4e", 0.101, 0.592, 0.7236], ["S", "4e", 0.2591, 0.2374, 0.6039], ["S", "4e", 0.3463, 0.6747, 0.514]], "relaxed_in": "r²SCAN", "starting_structure": "a measured one from the Crystallography Open Database"}, "values": {"band_gap_eV": 2.1, "gap_type": "indirect", "valence_top_at": "near k = (0.24, 0.4, −0.21)", "conduction_bottom_at": "near k = (0.3, 0.24, 0.04)", "least_direct_gap_eV": 2.2, "least_direct_gap_at": "near k = (0.26, 0.33, −0.04)", "band_gap_with_spin_orbit_eV": 2.09}, "ground_state": {"method": "r²SCAN", "program": "dft", "energy_above_hull_meV_per_atom": 17, "band_gap_eV": 1.44, "band_gap_with_spin_orbit_eV": 1.43, "magnetic_order": "antiferromagnetic"}, "notes_on_the_results": {"notes": ["At their nearest, the two edges' k-points lie 0.23 Å⁻¹ apart.", "The gap with spin–orbit coupling is HSE06's, less the 0.01 eV that the coupling takes from the gap in r²SCAN on this structure."]}, "run_times": {"this_property": ["HSE06 single point with band energies (26 atoms, 12 k-points, bands at 9 k-points, spin-polarised): 2.3 min on 16 vCPUs (AMD EPYC)."]}}